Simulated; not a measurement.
{"material": "amorphous B₃₇Al₃₆Si₂₇ oxynitride with 32% N", "family": "silicate glasses and oxynitrides", "design": {"base": "B", "second": "Al", "second_percent": 36, "third": "Si", "third_percent": 27, "fourth": null, "fourth_percent": 0, "nitrogen": 32}, "nominal_atomic_percent": {"Al": 14.94, "B": 15.36, "N": 18.72, "O": 39.78, "Si": 11.21}, "method": "One cell of this glass, which learned potentials quenched from the melt and DFT then relaxed. One cell's values scatter about the glass's. Springs kept the hot anions from pairing. So fast a quench leaves more disorder than a real glass has, and the composition may really crystallise or unmix. VASP then calculated the cells in r²SCAN+rVV10 at one k-point, without spin. A cell counts as relaxed if no force is over 0.15 eV/Å. A learned potential proposes how the ions follow a strain or a field, and directions in which it slides are pinned. That can leave one cell's modulus a fifth too high. The moduli are Voigt's averages, an upper bound. Neighbours are counted within 1.32 times the cation's usual distance to its three nearest anions, and their means are over the cations. The mean bond length averages each kind of bond's median. The formation energy is from the elements' crystals and molecules, whose runs had their own cutoff and k-meshes, with no correction. The electrons' responses are plain r²SCAN's. The spectrum is of independent electrons on a finer mesh, with the empty bands raised by HSE06's shift. Tauc's line is fitted where α is 30,000 to 200,000 per cm, and no gap is given where it ends well below the cells' lowest transitions. The index is at 633 nm, from ε∞ in a finite field, with that spectrum's dispersion.", "check_against_measurements": {"summary": "Against measurements on dense films and bulk glasses of oxides and oxynitrides, this method's mean error, and its root-mean-square error in a change, were: density 1% low and 5% (45 cases); Young's modulus 18% low and 21% (29 cases); index 1% high and 3% (34 cases); dielectric constant κ 3% low and 37% (76 cases); Tauc gap 13% low and 23% (31 cases, and 1 with no value). Over amorphous materials of all sorts, they were 1% high and 2% for 50 bond lengths, and 1% high and 13% for 53 coordination numbers. No formation energy or thermal conductivity was compared.", "properties": {"density": {"bar": "met", "least_change_taken_as_resolved": "12%"}, "Young's modulus": {"bar": "missed, with an error in a change of 21% (23% among films), against a bar of 11% and 64% for predicting no change", "least_change_taken_as_resolved": "26%"}, "refractive index": {"bar": "missed, with an error in a change of 4.1% among films, against a bar of 3.5% and 19% for predicting no change", "least_change_taken_as_resolved": "7%"}, "dielectric constant κ": {"bar": "missed, with an error in a change of 37% (45% among films), against a bar of 15% and 90% for predicting no change", "least_change_taken_as_resolved": "57%"}, "Tauc gap": {"bar": "missed, with an error in a change of 23%, against a bar of 9% and 39% for predicting no change", "least_change_taken_as_resolved": "26%"}, "mean bond length": {"bar": "missed, with an error in a change of 2.7% among films, against a bar of 2% and 22% for predicting no change", "least_change_taken_as_resolved": "4%"}, "mean coordination number": {"bar": "missed, with an error in a change of 13% (15% among films), against a bar of 10% and 69% for predicting no change", "least_change_taken_as_resolved": "17%"}}}, "caution": "Some of these results are doubtful; see the notes after them.", "atoms_in_the_cell": {"Al": 15, "B": 16, "N": 19, "O": 40, "Si": 11}, "density_g_per_cm3": 2.566, "youngs_modulus_gpa": 114.957, "mean_coordination": 3.667, "mean_bond_length_angstrom": 1.651, "formation_energy_ev_per_atom": -2.25, "static_dielectric_constant": 6.437, "refractive_index": 1.694, "tauc_gap_ev": 5.53, "bulk_modulus_gpa": 89.891, "shear_modulus_gpa": 44.666, "electronic_dielectric_constant": 2.817, "hse06_gap_between_levels_at_gamma_ev": 4.964, "failures": [], "structure_from_the_learned_potential": {"cubic_cell_side_angstrom": 10.516, "positions_angstrom": {"Al": [[9.916, 7.086, 3.998], [3.862, 4.821, 1.133], [2.104, 5.525, 3.635], [3.064, 9.442, 7.633], [5.484, 10.377, 9.364], [6.314, 10.198, 6.33], [6.746, 5.344, 9.789], [8.227, 3.163, 0.776], [9.879, 8.136, 1.176], [6.856, 8.51, 0.388], [4.034, 3.751, 7.563], [8.846, 3.646, 8.148], [8.761, 10.406, 3.982], [8.332, 4.269, 3.883], [7.709, 6.154, 1.972]], "B": [[10.24, 2.213, 3.301], [9.981, 1.577, 9.5], [1.22, 2.73, 8.347], [5.609, 4.124, 5.137], [3.717, 6.714, 7.563], [9.202, 5.793, 6.119], [5.144, 3.25, 9.836], [1.414, 7.285, 8.384], [6.456, 2.135, 7.959], [3.708, 0.948, 3.093], [2.023, 8.222, 4.349], [4.723, 1.961, 5.248], [0.509, 4.152, 1.747], [4.378, 8.971, 5.225], [5.112, 5.676, 3.469], [3.289, 3.157, 4.755]], "N": [[7.671, 2.479, 7.305], [10.426, 2.662, 8.588], [0.036, 9.801, 1.62], [8.998, 5.713, 4.709], [9.163, 1.662, 0.195], [0.477, 2.735, 2.198], [7.195, 8.674, 6.822], [3.723, 1.815, 4.276], [6.866, 3.536, 4.807], [7.413, 10.443, 2.77], [2.585, 2.645, 8.251], [4.94, 0.395, 2.575], [2.697, 7.674, 7.869], [5.542, 3.125, 8.443], [2.4, 0.782, 2.46], [10.304, 0.191, 9.342], [5.289, 4.454, 0.032], [4.464, 3.302, 5.776], [1.284, 7.059, 4.222]], "O": [[5.125, 5.361, 4.815], [0.493, 8.278, 8.618], [6.262, 5.826, 2.839], [9.279, 2.795, 4.023], [0.419, 7.039, 0.53], [6.799, 2.409, 1.482], [1.916, 1.562, 0.026], [4.915, 7.307, 7.142], [3.861, 5.642, 2.821], [5.953, 8.366, 1.93], [8.393, 4.488, 2.044], [10.358, 0.818, 3.648], [9.666, 9.721, 6.92], [5.823, 1.263, 5.578], [3.607, 5.385, 7.622], [6.347, 10.509, 0.334], [4.378, 9.719, 6.401], [6.938, 6.256, 8.326], [6.182, 0.692, 7.987], [1.638, 10.354, 7.37], [2.354, 4.026, 4.533], [3.403, 8.251, 4.677], [7.259, 6.705, 0.371], [3.707, 0.013, 9.026], [3.039, 3.351, 1.662], [9.274, 4.779, 6.98], [9.083, 8.742, 4.648], [2.732, 5.812, 0.326], [8.077, 4.103, 9.749], [0.77, 5.142, 2.594], [9.014, 7.281, 2.434], [9.453, 7.086, 6.639], [8.009, 0.652, 5.393], [0.492, 4.376, 0.383], [1.105, 6.001, 8.797], [5.625, 9.152, 4.594], [8.59, 9.095, 0.271], [1.475, 9.455, 4.08], [4.481, 2.042, 10.274], [5.976, 8.622, 9.243]], "Si": [[8.804, 8.514, 6.311], [6.326, 7.634, 7.844], [7.389, 2.153, 5.681], [5.946, 9.545, 3.014], [9.573, 10.493, 0.362], [1.984, 2.165, 1.557], [0.294, 9.779, 8.044], [1.04, 10.378, 2.85], [3.135, 1.546, 9.491], [6.408, 0.912, 1.746], [1.199, 5.814, 10.415]]}}, "structure_relaxed_by_dft": {"cubic_cell_side_angstrom": 10.507, "positions_angstrom": {"Al": [[9.909, 7.075, 3.991], [3.868, 4.808, 1.146], [2.09, 5.509, 3.665], [3.064, 9.444, 7.623], [5.474, 10.382, 9.36], [6.333, 10.201, 6.325], [6.74, 5.345, 9.775], [8.2, 3.167, 0.767], [9.868, 8.127, 1.162], [6.841, 8.507, 0.38], [4.046, 3.754, 7.557], [8.846, 3.656, 8.135], [8.753, 10.381, 3.972], [8.313, 4.265, 3.873], [7.693, 6.158, 1.972]], "B": [[10.224, 2.21, 3.306], [9.981, 1.594, 9.488], [1.233, 2.742, 8.336], [5.603, 4.132, 5.149], [3.713, 6.715, 7.545], [9.201, 5.781, 6.099], [5.156, 3.243, 9.837], [1.404, 7.288, 8.373], [6.465, 2.134, 7.953], [3.688, 0.94, 3.104], [2.01, 8.207, 4.359], [4.723, 1.954, 5.245], [0.491, 4.158, 1.762], [4.382, 8.957, 5.235], [5.1, 5.683, 3.476], [3.265, 3.134, 4.766]], "N": [[7.674, 2.487, 7.287], [10.429, 2.677, 8.583], [0.027, 9.799, 1.599], [8.969, 5.714, 4.695], [9.145, 1.675, 0.188], [0.471, 2.737, 2.207], [7.203, 8.662, 6.816], [3.697, 1.79, 4.298], [6.85, 3.534, 4.792], [7.406, 10.428, 2.765], [2.602, 2.65, 8.242], [4.932, 0.385, 2.602], [2.686, 7.669, 7.845], [5.553, 3.13, 8.438], [2.391, 0.775, 2.452], [10.296, 0.205, 9.324], [5.296, 4.444, 0.045], [4.463, 3.298, 5.768], [1.274, 7.042, 4.257]], "O": [[5.123, 5.374, 4.824], [0.488, 8.287, 8.615], [6.244, 5.815, 2.826], [9.25, 2.785, 4.031], [0.474, 7.062, 0.549], [6.787, 2.407, 1.49], [1.912, 1.567, 0.023], [4.912, 7.316, 7.123], [3.84, 5.636, 2.835], [5.96, 8.34, 1.934], [8.377, 4.485, 2.035], [10.342, 0.811, 3.64], [9.675, 9.717, 6.893], [5.826, 1.265, 5.578], [3.614, 5.383, 7.606], [6.332, 10.491, 0.341], [4.386, 9.721, 6.405], [6.927, 6.244, 8.307], [6.193, 0.69, 7.987], [1.645, 10.361, 7.347], [2.331, 4.008, 4.55], [3.393, 8.259, 4.688], [7.259, 6.702, 0.363], [3.697, 0.006, 9.021], [3.058, 3.333, 1.671], [9.304, 4.76, 6.955], [9.077, 8.724, 4.634], [2.748, 5.781, 0.304], [8.064, 4.101, 9.73], [0.76, 5.14, 2.615], [9.007, 7.271, 2.422], [9.458, 7.077, 6.631], [7.996, 0.629, 5.383], [0.481, 4.391, 0.394], [1.087, 6.003, 8.789], [5.633, 9.121, 4.599], [8.578, 9.083, 0.252], [1.456, 9.433, 4.056], [4.494, 2.02, 10.261], [5.965, 8.618, 9.229]], "Si": [[8.807, 8.502, 6.3], [6.324, 7.631, 7.833], [7.404, 2.153, 5.66], [5.944, 9.523, 3.018], [9.553, 10.493, 0.344], [1.981, 2.165, 1.559], [0.299, 9.787, 8.028], [1.029, 10.366, 2.834], [3.134, 1.545, 9.48], [6.389, 0.908, 1.754], [1.207, 5.815, 10.407]]}}, "notes_on_the_results": {"known_limit": "Over the 6 cells of amorphous B₃₇Al₃₆Si₂₇ oxynitride with 32% N, 15 of the 92 B atoms have only two neighbours. The learned potential's fast quench often leaves such atoms, so boron's coordination here, and the properties that depend on it, needn't be a real glass's."}, "run_times": ["melt and quench on the learned potential PET-MAD-S 1.6 (with VASP's single points, to correct its pressure), 6 runs (99 to 101 atoms): 6,448 to 6,896 s each on 4 vCPUs (AMD EPYC).", "r²SCAN+rVV10 relaxation in VASP, 6 runs (99 to 101 atoms): 236 to 427 s each on 16 vCPUs (AMD EPYC).", "r²SCAN response to a field in VASP, 4 runs (99 to 101 atoms): 611 to 1,380 s each on 16 vCPUs (AMD EPYC).", "r²SCAN+rVV10 force constants in VASP, 4 runs (99 to 101 atoms): 373 to 748 s each on 16 vCPUs (AMD EPYC, Intel Xeon).", "r²SCAN+rVV10 elastic constants in VASP, 6 runs (99 to 101 atoms): 527 to 898 s each on 16 vCPUs (AMD EPYC, Intel Xeon).", "HSE06 levels in VASP, 4 runs (99 to 101 atoms): 82 to 128 s each on 16 vCPUs (AMD EPYC, Intel Xeon).", "r²SCAN optical spectrum in VASP, 4 runs (99 to 101 atoms): 335 to 676 s each on 16 vCPUs (AMD EPYC, Intel Xeon)."]}